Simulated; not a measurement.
{"formula": "Ba3Se2S", "space_group": "C2/c", "property": "relaxed structure and formation energy", "method": {"name": "r²SCAN+rVV10", "program": "dft"}, "notes": ["A learned potential took the relaxation's first steps, and DFT finished it. No distortion of lower symmetry was looked for, except any that an order of spins or orbitals brings, so the crystal may be unstable against one.", "The hull is built from a list of measured and predicted phases of these elements, in the same method. Most of those were relaxed by a learned potential and then loosely by DFT, which in a few left the potential's cell as it was.", "A label such as Ba1 counts that element's sites, in the structure's order.", "The formation energy is relative to bcc Ba, trigonal Se and orthorhombic S₈.", "The gap in r²SCAN+rVV10 is typically 20 to 30% too narrow, by our tests."], "caution": "Some of these results are doubtful; see the notes after them.", "structure": {"cell": {"a": 8.008, "b": 13.87, "c": 8.002, "beta": 109.45}, "sites": [["Ba", "4c", 0.25, 0.25, 0], ["Ba", "8f", 0.2422, 0.0808, 0.5011], ["Se", "4e", 0, 0.2512, 0.25], ["Se", "4e", 0, 0.5832, 0.25], ["S", "4e", 0, 0.916, 0.25]], "relaxed_in": "r²SCAN+rVV10", "before_relaxation": {"source": "a calculated one from the Alexandria database", "space_group": "C2/c", "cell": {"a": 8.103, "b": 14.028, "c": 8.091, "beta": 109.44}, "sites": [["Ba", "4c", 0.25, 0.25, 0], ["Ba", "8f", 0.2421, 0.0807, 0.5016], ["Se", "4e", 0, 0.2509, 0.25], ["Se", "4e", 0, 0.5833, 0.25], ["S", "4e", 0, 0.9163, 0.25]]}}, "values": {"formation_energy_eV_per_atom": -2.407, "energy_above_hull_meV_per_atom": 6, "cohesive_energy_eV_per_atom": 4.93, "band_gap_eV": 2.34, "gap_is_direct": false, "least_direct_gap_eV": 2.51, "density_g_per_cm3": 4.77, "volume_Å3_per_atom": 34.92, "magnetic_order": "none", "dimensions_of_bonding": 3, "is_polar": false, "nearest_neighbours_Å": {"Ba–S": 3.21, "Ba–Se": 3.27}, "neighbours": {"Ba1": "2 S at 3.26 Å and 4 Se at 3.27 Å [BaS₂Se₄ octahedron]", "Ba2": "2 S at 3.21 and 3.23 Å and 4 Se at 3.27 to 3.33 Å [BaS₂Se₄ octahedron]", "Se1": "6 Ba (2 at 3.27, 2 at 3.28 and 2 at 3.31 Å)", "Se2": "6 Ba (4 at 3.27 and 2 at 3.33 Å)", "S": "6 Ba (2 at 3.21, 2 at 3.23 and 2 at 3.26 Å)"}, "lowest_mixture_of_other_formulas": [{"formula": "BaSe", "space_group": "Fm-3m", "share_of_atoms": 0.667, "formation_energy_eV_per_atom": -2.395, "structure_is_from": "the Materials Project"}, {"formula": "BaS", "space_group": "Fm-3m", "share_of_atoms": 0.333, "formation_energy_eV_per_atom": -2.448, "structure_is_from": "the Materials Project"}], "energy_above_that_mixture_meV_per_atom": 6}, "notes_on_the_results": {"notes": ["Through its 4 Se and 2 S, each Ba shares edges with 12 Ba, and corners with 6 Ba (Ba–S/Se–Ba 178 to 179°).", "Another structure of this formula, one from OQMD in space group P-3m1, lies 2 meV per atom below the crystal, which counts as a tie, and has nearly the same volume.", "No moments survive from a start with parallel spins.", "The band gap is indirect, from Γ to the zone-boundary point k = (0, 1, 0). The least direct gap lies at the zone-boundary point k = (0.5, 0.5, −0.5). Here k is in the reciprocal axes of the conventional cell."], "on_the_method": {"known_error": "On compounds with a large volume per atom in our tests, it missed measured formation enthalpies by 0.06 eV per atom and volumes by 1.7% on average. Its competing phases and elements may have used any of our builds. Put on one zero, their energies agreed within 0.13 meV per atom in nine of ten, but about one magnetic run in fifty ended in another state."}}, "run_times": {"relaxation_and_ground_state": ["The learned potential PET-MAD, first guess at the structure, which DFT may not use (12 atoms): 13 s on 4 vCPUs (AMD EPYC).", "r²SCAN+rVV10 single point (12 atoms, 3×3×3 k-mesh, spin-polarised): 27 s on 4 vCPUs (Intel Xeon).", "r²SCAN+rVV10 single point (12 atoms, 96 k-points): 21 s on 16 vCPUs (Intel Xeon).", "r²SCAN+rVV10 relaxation (12 atoms, 3×3×3 k-mesh, 5 steps): 8 s on 16 vCPUs (Intel Xeon).", "r²SCAN+rVV10 single point with band energies, 2 runs (12 atoms, 3×3×3 k-mesh): 9 s (bands at 47 k-points) and 17 s (bands at 75 k-points) on 16 vCPUs (Intel Xeon).", "r²SCAN+rVV10 single point with band energies (12 atoms, 3×3×3 k-mesh, bands at 17 k-points): 29 s on 4 vCPUs (Intel Xeon).", "Together these used 19 vCPU-minutes."]}}